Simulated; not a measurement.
{"formula": "K2NaMoF6", "space_group": "Fm-3m", "property": "surface energy and band edges", "of": {"face": "(3 3 1)", "terminations": ["2 F (out of KF3), with KF (out of KF3) at 0.93 Å and Mo at 1.41 Å beneath it as cut", "2 F (out of KF3), with Na at 0.44 Å, KF (out of KF3) at 0.93 Å and Mo at 1.41 Å beneath it as cut"]}, "method": {"name": "r²SCAN+U (U = 2.7 eV on Mo) on a slab", "program": "dft"}, "notes": ["The cut isn't flat, but goes round some atoms.", "The cut breaks 22.9 K–F (3.01 Å) and 8.9 Na–F (2.20 Å) bonds per nm², for the two new faces together.", "The slab's two sides differ, so its energy and stress are their means, and any pair of numbers is in the order of the terminations.", "With a U, the d or f electrons at a face may have several states, and no other was sought.", "The slab is bare and stoichiometric. A learned potential (PET-OMat) chose its cut.", "The remaining notes are on the crystal's structure and ground state.", "A real form can lie above another if it is made at high pressure or temperature. DFT can also misrank two forms, as r²SCAN puts rutile above anatase, and hcp Co above bcc.", "The gap in r²SCAN+U may be too narrow, but a U on Mo or W can also open a gap in a crystal that is really a metal.", "r²SCAN+U can choose the wrong magnetic order, or give one to a crystal that really has none."], "caution": "Some of these results are doubtful; see the notes after them.", "structure": {"cell": {"a": 8.498}, "sites": [["K", "8c", 0.25, 0.25, 0.25], ["Na", "4a", 0, 0, 0], ["Mo", "4b", 0.5, 0.5, 0.5], ["F", "24e", 0.2585, 0, 0]], "relaxed_in": "r²SCAN+U (U = 2.7 eV on Mo)", "starting_structure": "a measured one from the Crystallography Open Database", "slab": {"atoms": 90, "thickness_A": 17.5, "surface_cell": {"a": 6.01, "b": 13.44, "gamma": 77.1}}}, "values": {"mean_surface_energy_J_per_m2": null, "ionisation_energy_eV": null, "electron_affinity_eV": null}, "ground_state": {"method": "r²SCAN+U", "program": "dft", "energy_above_hull_meV_per_atom": 8, "magnetic_order": "ferromagnetic", "kind_of_order_is_decided_in_this_method": false}, "notes_on_the_results": {"notes": ["As cut, the slab has an electric field inside, from a polar cut or from charge that passes between its sides, and it wasn't relaxed. Another termination of this face needn't have one. Such a field tilts a slab's levels, and makes its energy depend on its thickness. So its figures are unreliable, and none is given as a value.", "The remaining notes are on the crystal's structure and ground state.", "The crystal lies 8 meV per atom above another structure of this formula, one from Alexandria in space group P2_1/c.", "The magnetic order is undecided, since the lowest states are too close to rank with confidence.", "The gap depends on the order: in r²SCAN+U and on the same k-points, another state, with opposed spins and no net moment, has a gap that is 0.11 eV wider."], "on_the_method": {"known_error": "None applies, since it gives no value."}}, "run_times": {"this_property": ["The learned potential PET-OMat, first guess at the structure, which DFT may not use (10 atoms): 7 s on 4 vCPUs (Intel Xeon).", "The learned potential PET-OMat, screening and relaxations of candidate slabs, 4 runs (at most 96 atoms): from 71 s (1 face) to 3.0 min (8 faces) on 16 vCPUs, summing to 7.2 min.", "r²SCAN+U relaxation in a fixed cell, 8 runs (spin-polarised, cell with vacuum): from 30 s (60 atoms, 4 k-points, 5 steps) to 2.5 min (90 atoms, 4 k-points, 10 steps) on 16 vCPUs, summing to 9.9 min.", "r²SCAN+U single point, 13 runs (spin-polarised): from 28 s (40 atoms, 12 k-points, cell with vacuum) to 37 min (90 atoms, 45 k-points, cell with vacuum) on 16 vCPUs (AMD EPYC), summing to 57 min.", "r²SCAN+U single point, 7 runs (spin-polarised): from 11 s (10 atoms, 96 k-points) to 1.8 min (60 atoms, 9 k-points, cell with vacuum) on 4 vCPUs, summing to 4.7 min.", "r²SCAN+U single point with band energies, 4 runs (spin-polarised, cell with vacuum): from 78 s (60 atoms, 12 k-points, bands at 16 k-points) to 4.4 min (90 atoms, 9 k-points, bands at 15 k-points) on 16 vCPUs (AMD EPYC), summing to 11 min.", "r²SCAN+U single point with band energies, 2 runs (10 atoms, bands at 1 k-point, spin-polarised): 6 s (3×3×3 k-mesh) and 8 s (4×4×4 k-mesh) on 4 vCPUs (AMD EPYC).", "HSE06 single point with band energies (10 atoms, 3×3×3 k-mesh, bands at 2 k-points, spin-polarised): 9 s on 16 vCPUs (AMD EPYC).", "PBEsol+U single point (10 atoms, 16 k-points, spin-polarised): 4 s on 4 vCPUs (Intel Xeon 6975P-C).", "HSE06 single point (10 atoms, 3×3×3 k-mesh, spin-polarised): 9 s on 16 vCPUs (AMD EPYC).", "HSE06 single point, 3 runs (4 k-points, spin-polarised, cell with vacuum): from 88 s (40 atoms) to 3.2 min (60 atoms) on 16 vCPUs (AMD EPYC), summing to 7.2 min.", "Together these used 25 vCPU-hours.", "These runs were for 5 cuts of its faces together."]}}